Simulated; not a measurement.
{"conductor": "TaN (WC type)", "space_group": "P-6m2 (187)", "shape": "a free-standing (0001) film with both faces ending in Ta", "atoms_in_the_bare_cut's_repeat": "Ta5N4", "cover_on_the_upper_face": "O", "nominal_thickness_nm_at_r²SCAN's_lattice": 1.3, "series": ["The (0001) films of TaN (WC type) with both faces ending in Ta, with O on the upper face", "Covers on the 1.30 nm (0001) film of TaN (WC type) with both faces ending in Ta"], "about": "The ballistic conductance counts the channels that are open along the current, with the atoms at rest. It's the most that this perfect periodic structure could pass, with ideal contacts, and isn't a resistivity: a real line conducts far less once it's longer than a mean free path, and roughness can scatter its surface's states most.", "method": "Plane-wave PAW DFT in VASP, in r²SCAN, PBEsol, RPBE and PBEsol+SOC, at 450 eV, with the datasets N, O and Ta_pv, about 13 Å of vacuum and no dipole correction. The structure is r²SCAN's, and in PBEsol and RPBE it's scaled evenly to that method's own bulk volume, without being relaxed again. PBEsol+SOC adds spin–orbit coupling to PBEsol's converged potential, without further self-consistency. The self-consistent run, which gives the work function, has a Gaussian smearing of 0.06 eV, and k-points that span 60 Å or more. In its fixed potential we took the bands and their slopes at 240 k-points in r²SCAN. Our own script then continued each level linearly across its cell of that mesh, found the chemical potential at 300 K, and averaged the number of open channels over the electrons' energies. The bulk's values are calculated likewise, along the same direction. The nominal thickness is that of a layer that holds the conductor's atoms at the bulk's mean volume for an atom. The adsorption energy is over the bare film and half of a molecule of O2, at 0 K and with no zero-point energy, so a negative one binds. 1 fΩ m² is 10⁻¹⁵ Ω m², and one quantum is 77.5 µS.", "structure_found_by": "It's a flat cut through the crystal. It keeps r²SCAN's bulk lattice along its plane, in the shortest repeat. PBEsol relaxed all its atoms, both as cut and from a shaken start with no symmetry. The shaken one ended no lower, to within 5 meV, so r²SCAN then relaxed the other. Longer repeats and other packings weren't searched, so it needn't be the lowest form, and a real film might reconstruct or break up. One O atom in each 2 of those repeats was then set on the upper face at 6 places in turn, and the whole film was shaken and relaxed in PBEsol. Those ended up to 0.63 eV apart, and r²SCAN relaxed the lowest, in any symmetry that it nearly had and that cost it no energy. Other coverages, other orders and starts beneath the face weren't tried. The cover has one atom in every 2 repeats of the bare film, or 6.7 per nm². It's perfectly ordered, so it changes the bands but scatters nothing. Its atoms lie 2.9 Å apart, in rows that are 5.1 Å apart and run at 60° to [11-20] and 30° to [1-100]. r²SCAN's relaxation has 0.1 eV of smearing, and k-points that span 40 Å or more. With those it also tried a start with parallel moments and one with mixed signs. Moments lowered it, but were all under 0.1 μB once it had relaxed again, so the final runs start with no spin. r²SCAN was also searched again with its final run's settings, from parallel and mixed moments, and the lowest settled state is taken if it's over 3 meV lower, in that method alone and with no further relaxation. Another magnetic order may be lower still. The bare film, with which it's compared, is magnetic.", "tests": "Our sums gave free electrons' exact conductance within 1% in one, two and three dimensions, but they can miscount at a node or a small gap, usually upwards, unless the mesh there is very fine. Several metals' bulk conductances are within about 1% of those that a second code, our DFT code, gave by another method, and CoSi's and CuAl2's within 3%. A finer mesh moved most tested bulks' by at most about 1%. In seven films, of Cu, Ru, Mo, NiAl, MoP, CoSi and NbAs, a cutoff of 600 eV, 5 Å more vacuum, denser k-points or a finer mesh for the bands moved r²SCAN's conductance by at most 1.1%, its excess energy by 0.4% and its work function by 0.03 eV (0.7%). ", "lab_check": "The conductance hasn't been checked against measurements. The work functions missed our check, on 24 clean faces of ten elements, in films of 1.5 nm or more, against Derry, Kern and Worth's recommended values (as arXiv:1902.07811 quotes them). On average r²SCAN's were 0.28 eV (5.9%) off, PBEsol's 0.20 eV (4.2%) and RPBE's 0.41 eV (8.7%), mostly too low, where our mark was 5%. Their changes between faces were 38 to 43% off, against a mark of 35%, though about 89% had the right sign.", "doubts": ["Some of these results are doubtful; see the notes after them."], "results": {"r²SCAN": {"ballistic_conductance_along": {"[11-20]": {"in_quanta_of_2e2_over_h_per_nm_of_width": 7.36, "per_area_of_the_cross_section_per_fOhm_m2": 0.439, "the_bulk's_per_fOhm_m2": 0.0358, "over_the_bulk's": 12.3, "over_the_bare_film's": 1.14, "quanta_with_the_chemical_potential_shifted_by_eV": {"-0.2": 8.2, "-0.1": 8.01, "+0.1": 6.02, "+0.2": 5.09}, "percent_in_the_up_spin": 39, "conductivity_over_the_bulk's_if_all_states_had_one_lifetime": 11.8}, "[1-100]": {"in_quanta_of_2e2_over_h_per_nm_of_width": 6.99, "per_area_of_the_cross_section_per_fOhm_m2": 0.417, "the_bulk's_per_fOhm_m2": 0.0358, "over_the_bulk's": 11.6, "over_the_bare_film's": 1.12, "quanta_with_the_chemical_potential_shifted_by_eV": {"-0.2": 7.78, "-0.1": 7.55, "+0.1": 5.77, "+0.2": 4.88}, "percent_in_the_up_spin": 39, "conductivity_over_the_bulk's_if_all_states_had_one_lifetime": 11.0}}, "density_of_states_at_the_chemical_potential_per_eV_and_atom_of_the_conductor": 0.296, "the_bulk's_density_of_states": 0.0277, "mean_of_the_two_faces'_work_functions_eV": 5.23, "adsorption_energy_eV_per_atom": -5.7, "moments_in_the_atoms'_spheres_muB": {"least": 0.0, "most": 0.17, "sum": 0.34}, "another_state_of_the_spins": {"from": "the relaxation's own state, so the values above are from larger starting moments", "the_cell's_energy_over_the_state_above_eV": 0.005, "moments_muB": "none", "conductance_per_area_per_fOhm_m2": {"[11-20]": 0.48, "[1-100]": 0.461}}}, "PBEsol": {"lengths_scaled_by": 0.9952, "ballistic_conductance_along": {"[11-20]": {"in_quanta_of_2e2_over_h_per_nm_of_width": 7.98, "per_area_of_the_cross_section_per_fOhm_m2": 0.478, "the_bulk's_per_fOhm_m2": 0.0464, "over_the_bulk's": 10.3, "over_the_bare_film's": 0.928, "quanta_with_the_chemical_potential_shifted_by_eV": {"-0.2": 9.04, "-0.1": 8.69, "+0.1": 6.65, "+0.2": 5.53}, "conductivity_over_the_bulk's_if_all_states_had_one_lifetime": 9.86}, "[1-100]": {"in_quanta_of_2e2_over_h_per_nm_of_width": 7.64, "per_area_of_the_cross_section_per_fOhm_m2": 0.458, "the_bulk's_per_fOhm_m2": 0.0464, "over_the_bulk's": 9.87, "over_the_bare_film's": 0.893, "quanta_with_the_chemical_potential_shifted_by_eV": {"-0.2": 8.43, "-0.1": 8.18, "+0.1": 6.44, "+0.2": 5.38}, "conductivity_over_the_bulk's_if_all_states_had_one_lifetime": 9.28}}, "density_of_states_at_the_chemical_potential_per_eV_and_atom_of_the_conductor": 0.304, "the_bulk's_density_of_states": 0.0345, "mean_of_the_two_faces'_work_functions_eV": 5.23, "adsorption_energy_eV_per_atom": -5.55}, "RPBE": {"lengths_scaled_by": 1.0087, "ballistic_conductance_along": {"[11-20]": {"in_quanta_of_2e2_over_h_per_nm_of_width": 7.98, "per_area_of_the_cross_section_per_fOhm_m2": 0.472, "the_bulk's_per_fOhm_m2": 0.0413, "over_the_bulk's": 11.4, "over_the_bare_film's": 0.928, "quanta_with_the_chemical_potential_shifted_by_eV": {"-0.2": 8.91, "-0.1": 8.81, "+0.1": 6.55, "+0.2": 5.25}, "conductivity_over_the_bulk's_if_all_states_had_one_lifetime": 10.6}, "[1-100]": {"in_quanta_of_2e2_over_h_per_nm_of_width": 7.67, "per_area_of_the_cross_section_per_fOhm_m2": 0.453, "the_bulk's_per_fOhm_m2": 0.0413, "over_the_bulk's": 11.0, "over_the_bare_film's": 0.896, "quanta_with_the_chemical_potential_shifted_by_eV": {"-0.2": 8.4, "-0.1": 8.35, "+0.1": 6.35, "+0.2": 5.08}, "conductivity_over_the_bulk's_if_all_states_had_one_lifetime": 10.0}}, "density_of_states_at_the_chemical_potential_per_eV_and_atom_of_the_conductor": 0.338, "the_bulk's_density_of_states": 0.034, "mean_of_the_two_faces'_work_functions_eV": 5.02, "adsorption_energy_eV_per_atom": -5.05}, "PBEsol+SOC": {"lengths_scaled_by": 0.9952, "ballistic_conductance_along": {"[11-20]": {"in_quanta_of_2e2_over_h_per_nm_of_width": 7.44, "per_area_of_the_cross_section_per_fOhm_m2": 0.446, "the_bulk's_per_fOhm_m2": 0.019, "over_the_bulk's": 23.5, "over_the_bare_film's": 0.909, "quanta_with_the_chemical_potential_shifted_by_eV": {"-0.2": 8.84, "-0.1": 8.09, "+0.1": 6.4, "+0.2": 5.25}, "conductivity_over_the_bulk's_if_all_states_had_one_lifetime": 23.5}, "[1-100]": {"in_quanta_of_2e2_over_h_per_nm_of_width": 7.07, "per_area_of_the_cross_section_per_fOhm_m2": 0.424, "the_bulk's_per_fOhm_m2": 0.019, "over_the_bulk's": 22.4, "over_the_bare_film's": 0.873, "quanta_with_the_chemical_potential_shifted_by_eV": {"-0.2": 8.26, "-0.1": 7.61, "+0.1": 6.16, "+0.2": 5.09}, "conductivity_over_the_bulk's_if_all_states_had_one_lifetime": 22.2}}, "density_of_states_at_the_chemical_potential_per_eV_and_atom_of_the_conductor": 0.289, "the_bulk's_density_of_states": 0.0251}}, "agreement_on_the_conductance_per_area": {"[11-20]": {"range_across_methods_as_percent_of_their_mean": 9, "it_is": "above the bulk's in every method"}, "[1-100]": {"range_across_methods_as_percent_of_their_mean": 9, "it_is": "above the bulk's in every method"}}, "inside_the_film": {"about": "In r²SCAN. The shares of the conductance along [11-20] weigh each state by its projections on the atoms' spheres, which favour d orbitals.", "layers": 9, "spacings_of_the_top_layers_in_the_bulk_and_here_A": [[1.443, 1.478], [1.443, 1.422], [1.443, 1.45]], "the_cover": {"atoms_per_nm2": 6.7, "height_over_the_conductor's_highest_atom_A": 1.16, "bonds_within_1.25_times_its_shortest_A": {"Ta": [2.0, 2.1, 2.1]}, "percent_of_the_conductance": 3.0}, "percent_of_the_conductance_by_layer_from_the_top": [["Ta2", 36.7], ["N2", 1.2], ["Ta2", 3.8], ["N2", 0.5], ["Ta2", 3.1], ["N2", 0.3], ["Ta2", 4.7], ["N2", 1.9], ["Ta2", 44.7]]}, "structure_in_r²SCAN": {"repeat_A": [[4.4058, 2.5437, 0.0], [-1.4686, 2.5437, 0.0]], "currents'_directions": {"[11-20]": [1.0, 0.0, 0.0], "[1-100]": [0.0, -1.0, 0.0]}, "atoms_A": [["Ta", -0.029, 0.014, 7.486], ["N", 2.909, 1.71, 8.957], ["Ta", -0.029, 0.014, 10.372], ["N", 2.908, 1.709, 11.822], ["Ta", -0.029, 0.013, 13.267], ["N", 2.907, 1.709, 14.713], ["Ta", -0.026, 0.015, 16.161], ["N", 2.893, 1.701, 17.587], ["Ta", -0.028, 0.014, 19.036], ["Ta", 1.44, 2.557, 7.486], ["N", 4.377, 4.253, 8.957], ["Ta", 1.44, 2.557, 10.372], ["N", 4.377, 4.253, 11.822], ["Ta", 1.44, 2.557, 13.268], ["N", 4.377, 4.253, 14.707], ["Ta", 1.436, 2.555, 16.16], ["N", 4.381, 4.255, 17.578], ["Ta", 1.442, 2.559, 19.085], ["O", 3.0, 1.762, 20.243]]}, "notes_on_the_results": {"doubts": ["It has moments in r²SCAN, unlike the bulk in these runs. r²SCAN tends to overestimate a metal's moments, so they may be too large or spurious.", "Only r²SCAN's values are of a state with spin, as the other methods' final runs have none, which is part of their spread.", "In r²SCAN two starts ended in different states of the spins. ", "Of the bare film. The methods differ by over half on the largest moment, which is part of their spread."]}, "run_times": ["r²SCAN relaxation of a bulk crystal, in VASP, 4 runs (1 to 2 atoms): 11 to 44 s each on 16 vCPUs (AMD EPYC, Intel Xeon).", "r²SCAN bands of a bulk crystal, in VASP (2 atoms): 494 s on 16 vCPUs (AMD EPYC).", "PBEsol relaxation of a bulk crystal, in VASP, 4 runs (1 to 2 atoms): 5 to 15 s each on 16 vCPUs (AMD EPYC, Intel Xeon).", "PBEsol bands of a bulk crystal, in VASP (2 atoms): 133 s on 16 vCPUs (Intel Xeon).", "RPBE relaxation of a bulk crystal, in VASP, 4 runs (1 to 2 atoms): 8 to 30 s each on 16 vCPUs (AMD EPYC).", "RPBE bands of a bulk crystal, in VASP (2 atoms): 160 s on 16 vCPUs (AMD EPYC).", "PBEsol bands with spin–orbit coupling of a bulk crystal, in VASP (2 atoms): 772 s on 16 vCPUs (AMD EPYC).", "PBEsol relaxation of a film, in VASP, 9 runs (9 to 19 atoms): 91 to 2,776 s each on 16 vCPUs (AMD EPYC, Intel Xeon).", "r²SCAN relaxation of a film, in VASP, 4 runs (9 to 19 atoms): 211 to 1,392 s each on 16 vCPUs (AMD EPYC, Intel Xeon).", "r²SCAN single point of a film, in VASP, 13 runs (9 to 19 atoms): 148 to 9,053 s each on 16 vCPUs (AMD EPYC, Intel Xeon).", "r²SCAN bands of a film, in VASP, 4 runs (9 to 19 atoms): 982 to 14,823 s each on 16 vCPUs (AMD EPYC, Intel Xeon).", "r²SCAN single point of a bulk crystal, in VASP, 2 runs (1 to 2 atoms): 32 to 65 s each on 16 vCPUs (Intel Xeon).", "PBEsol bands of a film, in VASP, 2 runs (9 to 19 atoms): 888 to 3,790 s each on 16 vCPUs (AMD EPYC).", "PBEsol single point of a film, in VASP, 3 runs (9 atoms): 133 to 416 s each on 16 vCPUs (AMD EPYC, Intel Xeon).", "PBEsol single point of a bulk crystal, in VASP, 2 runs (1 to 2 atoms): 11 to 13 s each on 16 vCPUs (AMD EPYC).", "RPBE bands of a film, in VASP, 2 runs (9 to 19 atoms): 416 to 4,873 s each on 16 vCPUs (AMD EPYC).", "RPBE single point of a film, in VASP, 3 runs (9 atoms): 296 to 435 s each on 16 vCPUs (AMD EPYC).", "RPBE single point of a bulk crystal, in VASP, 2 runs (1 to 2 atoms): 8 to 24 s each on 16 vCPUs (AMD EPYC).", "PBEsol bands with spin–orbit coupling of a film, in VASP, 2 runs (9 to 19 atoms): 686 to 20,349 s each on 16 vCPUs (AMD EPYC, Intel Xeon).", "PBEsol relaxation of a film, in VASP, which ended unfinished (19 atoms): 3,738 s on 16 vCPUs (Intel Xeon).", "r²SCAN relaxation of a molecule, in VASP, 2 runs (2 atoms): 24 to 63 s each on 16 vCPUs (AMD EPYC).", "r²SCAN single point of a molecule, in VASP (2 atoms): 34 s on 16 vCPUs (AMD EPYC).", "PBEsol relaxation of a molecule, in VASP, 2 runs (2 atoms): 14 to 30 s each on 16 vCPUs (AMD EPYC).", "PBEsol single point of a molecule, in VASP (2 atoms): 14 s on 16 vCPUs (AMD EPYC).", "RPBE relaxation of a molecule, in VASP, 2 runs (2 atoms): 17 to 28 s each on 16 vCPUs (AMD EPYC).", "RPBE single point of a molecule, in VASP (2 atoms): 13 s on 16 vCPUs (AMD EPYC)."]}